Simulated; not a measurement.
{"material": "amorphous Si₅₃Mg₃₀Al₁₇ oxide", "nominal_atomic_percent": {"Al": 6.5, "Mg": 11.47, "O": 61.76, "Si": 20.27}, "how_its_cells_were_made": "The learned potential PET-MAD-S 1.6 cooled 6 melts of about 99 atoms (starting temperature 3700 to 4200 K) at 82 to 93 K/ps, with its pressure corrected to DFT's, to 45% of their starting temperature, and then to 300 K in a few ps. VASP, in r²SCAN+rVV10 without spin, then relaxed each glass's atoms and volume at 0 K. Springs kept the hot anions from pairing. So fast a quench leaves more disorder than a real glass has, and the composition may really crystallise or unmix.", "cell": "Number 1 of 6. One cell's values scatter about the glass's.", "atoms_in_the_cell": {"Al": 6, "Mg": 11, "O": 60, "Si": 20}, "structure": {"method": "A learned potential's quench, last relaxed in r²SCAN+rVV10 by our DFT code.", "cubic_cell_side_angstrom": 10.716, "positions_angstrom": {"Al": [[3.44, 6.8, 2.84], [4.58, 10.04, 8.27], [9.7, 0.49, 4.4], [7.99, 4.85, 10.33], [2.35, 2.64, 0.77], [2.88, 3.78, 6.22]], "Mg": [[10.08, 1.45, 0.06], [1.15, 8.33, 4.19], [1.36, 5.72, 7.83], [6.37, 8.88, 1.81], [8.74, 4.35, 2.46], [7.49, 0.74, 1.65], [3.78, 7.26, 7.88], [5.02, 3.43, 1.42], [1.69, 0.19, 9.7], [6.28, 7.54, 9.44], [5.37, 2.06, 8.43]], "O": [[4.83, 0.77, 7.09], [10.56, 4.37, 3.57], [1.88, 7.61, 7.35], [9.4, 7.42, 7.29], [4.61, 5.52, 2.28], [4.26, 10.59, 4.68], [2.76, 10.13, 8.22], [3.1, 10.13, 0.43], [6.72, 4.43, 6.57], [7.9, 3.53, 4.34], [10.65, 6.78, 4.97], [2.04, 9.53, 5.66], [0.15, 1.73, 4.09], [3.4, 2.32, 5.48], [2.48, 3.57, 7.95], [1.83, 6.24, 3.4], [9.29, 5.01, 6.07], [8.61, 9.85, 8.34], [10.71, 8.32, 1.6], [7.19, 1.33, 8.29], [8.06, 0.64, 10.52], [7.09, 5.68, 2.88], [6.26, 9.62, 9.01], [6.54, 2.47, 2.37], [4.2, 8.37, 9.52], [8.27, 3.44, 9.33], [1.27, 1.9, 10.43], [9.03, 5.19, 0.86], [8.24, 9.62, 1.85], [4.16, 5.02, 6.24], [4.61, 0.79, 9.67], [9.76, 7.94, 9.87], [0.42, 9.84, 7.84], [9.52, 0.13, 6.06], [6.33, 4.66, 0.49], [0.05, 10.29, 10.61], [8.1, 0.94, 3.72], [7.81, 6.89, 5.28], [5.58, 6.51, 7.89], [4.98, 3.98, 8.49], [10.25, 9.62, 3.71], [5.67, 10.56, 1.27], [1.63, 8.25, 10.23], [5.93, 1.91, 4.98], [8.83, 7.46, 3.09], [6.16, 8.04, 3.5], [3.37, 8.08, 4.14], [1.51, 4.77, 5.67], [1.69, 3.09, 2.29], [3.86, 1.78, 1.3], [3.43, 7.73, 1.4], [3.42, 3.78, 10.61], [4.38, 8.83, 6.7], [7.91, 6.28, 9.22], [6.23, 7.26, 0.74], [9.75, 2.51, 1.84], [3.02, 5.82, 8.96], [10.46, 5.55, 8.76], [8.61, 2.68, 6.69], [9.84, 1.37, 8.46]], "Si": [[0.82, 5.43, 4.37], [4.38, 0.45, 0.54], [9.27, 6.62, 5.92], [3.69, 9.2, 5.27], [3.14, 8.5, 0.05], [9.43, 6.74, 8.83], [8.1, 3.96, 5.91], [7.5, 10.64, 9.19], [0.14, 8.71, 0.02], [7.39, 7.08, 3.73], [4.56, 1.22, 5.55], [7.05, 2.17, 3.87], [1.78, 9.21, 7.28], [8.52, 2.33, 8.25], [0.24, 2.81, 2.91], [3.4, 4.29, 9.09], [5.42, 5.08, 7.24], [9.78, 10.64, 7.58], [9.45, 8.82, 2.51], [6.06, 5.89, 1.56]]}}, "density": {"method": "The volume that VASP's r²SCAN+rVV10 gave after the learned potential's quench.", "known_error": "It was 4% from the measured density (root mean square) in 45 oxide glasses and dense films.", "g_per_cm3": 2.63}, "thermal_conductivity": {"method": "Calculated by the harmonic theory of Allen and Feldman, in r²SCAN+rVV10 without spin, by our plane-wave PAW DFT code. That relaxed the cell's atoms again at its volume, to 0.003 eV/Å, and found its force constants by perturbation theory, at 500 eV and Γ. They were interpolated to 4×4×4 wavevectors, with the long-ranged forces of the Born charges. A mode's diffusivity sums its couplings to the others by the heat flux, and we gave that sum's delta function a Gaussian's standard deviation of 1.5 meV, which is four spacings of the lower half of the modes. The modes have Bose–Einstein statistics, and the structure is frozen at every temperature. Anharmonicity, the long free paths of sound waves, any electrons' heat and a film's interfaces are left out.", "known_error": "It usually reads low, and it failed its check on films. For about 55 bulk oxide glasses at room temperature, it gave a median 0.8 of the measured value, and 0.65 to 1.1 for eight in ten. About a quarter of those were measured as diffusivities, which we multiplied by our own heat capacities. For 19 oxide and nitride films the median was 0.8 too, but that range was 0.5 to 1.6, and it predicted the changes between one laboratory's films no better than assuming none. In–Zn and In–Ga–Zn oxides read 0.45 to 0.75, and no oxide of Hf or Zr could be checked. Other temperatures are nearly unchecked, and the cold values can be much lower still, as Si₃N₄'s was at 100 K.", "at_300_k_w_per_m_k": 1.02, "along_x_y_and_z_at_300_k_w_per_m_k": [1.0, 1.01, 1.04], "by_temperature_w_per_m_k": {"100 K": 0.482, "150 K": 0.694, "200 K": 0.841, "250 K": 0.943, "300 K": 1.02, "400 K": 1.11, "500 K": 1.17, "600 K": 1.21}}, "dielectric_response": {"method": "Perturbation theory in r²SCAN+rVV10 by our DFT code, on a shifted 2×2×2 mesh, with the ions' part from the harmonic modes at Γ. One soft mode can dominate that part in a cell.", "known_error": "These weren't themselves checked against measurements. In 356 oxide cells both constants were a median 2% above those of a method in VASP, whose static constant erred by about 25% against measured oxides. That one was 1.6 to 1.8 times too high for five of nine films with much La or Zr, and only 0.4 to 0.6 of the four highest measured constants, those of Nb₂O₅, SrTa₂O₆, LaLuO₃ and a bismuth borate.", "electronic_dielectric_constant": 2.45, "static_dielectric_constant": 6.46, "mean_born_charges_e": {"Al": 2.73, "Mg": 2.03, "O": -1.67, "Si": 3.09}}, "run_times": ["r²SCAN+rVV10 relaxation, perturbation theory with a field and Allen–Feldman sums in our DFT code (97 atoms): 421 s on 16 vCPUs (AMD EPYC)."]}